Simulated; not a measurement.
{"formula": "Ag3Zn2Al2", "space_group": "P-1", "property": "electric field gradients and quadrupole couplings", "method": {"name": "r²SCAN", "program": "dft", "known_error": "In our tests on 74 crystals, 83 quadrupole couplings of various elements lay typically 10% from the measured ones, and within 25% four times in five, though small ones can be far off."}, "notes": ["The gradients are for atoms at rest. Vzz is the tensor's principal value of largest size. A coupling is the size of eQVzz/h, for the isotope's tabulated quadrupole moment Q (Stone, IAEA, INDC(NDS)-0833, 2021). A site's number counts its element's sites in the structure's order.", "The remaining notes are on the crystal's structure and ground state.", "The crystal's structure is within 0.1 Å of space group C2/m."], "caution": "Some of these results are doubtful; see the notes after them.", "values": {"sites": {"Ag1": {"Vzz_1e21_V_per_m2": -1.09, "asymmetry": 0.36}, "Ag2": {"Vzz_1e21_V_per_m2": -1.96, "asymmetry": 0.62}, "Zn": {"Vzz_1e21_V_per_m2": -1.74, "asymmetry": 0.91, "isotope": "67Zn", "quadrupole_coupling_size_MHz": 5.12, "highest_NQR_line_MHz": 1.38}, "Al": {"Vzz_1e21_V_per_m2": -1.42, "asymmetry": 0.55, "Vzz_axis": "towards a neighbouring Ag", "isotope": "27Al", "quadrupole_coupling_size_MHz": 5.04, "highest_NQR_line_MHz": 1.44}}}, "structure": {"cell": {"a": 2.98, "b": 6.171, "c": 6.722, "alpha": 111.15, "beta": 90.17, "gamma": 103.71}, "sites": [["Ag", "1a", 0, 0, 0], ["Ag", "2i", 0.2769, 0.5547, 0.842], ["Zn", "2i", 0.4336, 0.8648, 0.2892], ["Al", "2i", 0.1418, 0.2808, 0.4244]], "relaxed_in": "r²SCAN", "starting_structure": "a calculated one from the Alexandria database"}, "ground_state": {"method": "r²SCAN", "program": "dft", "energy_above_hull_meV_per_atom": 30, "magnetic_order": "none"}, "notes_on_the_results": {"notes": ["By Löwdin's projections, Al's p orbital along the axis of Vzz holds 1.02 electrons, and the two across it 0.86 each on average. These counts move charge from anions to cations, so they compare only between sites with like neighbours, and to about 0.03 electron. In our tests an imbalance of under 0.2 electron followed the gradient poorly.", "At Ag1, Ag2 and Zn, a coarser mesh of k-points may change the gradient by up to a quarter, or by 0.04 × 10²¹ V/m² where it is small.", "Where the asymmetry is near 1, Vzz's sign and axis say little."]}, "run_times": {"this_property": ["r²SCAN single point with electric field gradients, 2 runs (7 atoms): 33 s (1,936 k-points) and 48 s (3,861 k-points) on 16 vCPUs (AMD EPYC).", "r²SCAN single point (7 atoms, 864 k-points): 22 s on 16 vCPUs (AMD EPYC).", "Together these used 27 vCPU-minutes."]}}